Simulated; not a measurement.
{"formula": "Y6Co2Ir", "space_group": "C2/m", "property": "magnetic ground state among collinear orders", "method": {"name": "r²SCAN", "program": "dft", "known_error": "On metals of V to Ni other than oxides and halides in our tests, it told rightly whether a magnet has a net moment or is an antiferromagnet in 82 of 96, made strong magnets' net moments 14% too large on average, and gave moments to 13 of 22 that have no magnetic order. Its competing phases and elements may have used any of our builds. Put on one zero, their energies agreed within 0.13 meV per atom in nine of ten, but about one magnetic run in fifty ended in another state."}, "notes": ["The moments are spins alone, and a site's is that within a sphere whose radius is about 0.4 of its atom's shortest bond.", "A label such as Y4 counts that element's sites, in the structure's order.", "The values with spin–orbit coupling rest on a further run, with no atom moved and the spins started along c. All the others leave it out.", "r²SCAN puts the magnetic metals Cr, Fe and Co too low in energy beside many of their compounds, so one that has been made can seem unstable, most of all where that element is among its competing phases.", "Plain r²SCAN's moments in the antiferromagnetic metals that we tested were about right where the measured ones are large, but 1 to 2 μB too high where those are about 2 μB or less. Plain r²SCAN also gives moments, small or large, to many metals that have no magnetic order."], "caution": "Some of these results are doubtful; see the notes after them.", "values": {"magnetic_order": "antiferromagnetic", "kind_of_order_is_decided_in_this_method": true, "net_moment_μB_per_formula_unit": 0.0, "site_moments_μB": {"Y4": [0.04, -0.04], "Y1": [0.1, -0.1], "Y2": [0.04, -0.04], "Co2": [1.0, -1.0], "Co1": [1.29, -1.29]}, "with_spin_orbit": {"sizes_of_spin_moments_μB": {"Co": {"from": 1.0, "to": 1.28}}}, "without_it_on_the_same_k_points": {"sizes_of_spin_moments_μB": {"Co": {"from": 1.0, "to": 1.29}}}, "list_of_orders": [{"order": "spins opposed in none of the Co–Co pairs at 2.12 Å, none at 3.14 Å, all at 4.00 Å and all at 5.79 Å", "energy_meV_per_magnetic_atom": -22}, {"order": "spins opposed in none of the Co–Co pairs at 2.12 Å, none at 3.14 Å, none at 4.00 Å and all at 5.79 Å", "energy_meV_per_magnetic_atom": -14.3}, {"order": "the ground state's order (spins opposed in none of the Co–Co pairs at 2.12 Å, all at 3.14 Å, half at 4.00 Å and all at 5.79 Å)", "energy_meV_per_magnetic_atom": -1.2}, {"order": "parallel spins", "energy_meV_per_magnetic_atom": 0}, {"order": "spins opposed in all of the Co–Co pairs at 2.12 Å, none at 3.14 Å, all at 4.00 Å and half at 5.79 Å (0.4 to 1.0 μB on Co)", "energy_meV_per_magnetic_atom": 14.9}]}, "structure": {"cell": {"a": 13.403, "b": 9.502, "c": 9.466, "beta": 134.79}, "sites": [["Y", "4i", 0.2364, 0, 0.4193], ["Y", "4i", 0.2424, 0, 0.0588], ["Y", "8j", 0.0009, 0.2431, 0.3257], ["Y", "8j", 0.1714, 0.3131, 0.1655], ["Co", "4i", 0.1088, 0, 0.5838], ["Co", "4i", 0.4951, 0, 0.8362], ["Ir", "2a", 0, 0, 0], ["Ir", "2d", 0, 0.5, 0.5]], "relaxed_in": "r²SCAN", "starting_structure": "a calculated one from the Alexandria database"}, "ground_state": {"method": "r²SCAN", "program": "dft", "energy_above_hull_meV_per_atom": 66}, "notes_on_the_results": {"notes": ["By their coarse meshes of k-points, the list's energies can be several meV off.", "The crystal's relaxation began in space group Immm with 18 atoms in the primitive cell, and didn't keep that symmetry.", "Spins are parallel out to 2.12 Å, and opposed in all of the Co2–Co2 pairs at 3.01 Å and in none of the Co1–Co2 pairs at 3.88 Å.", "This is the lowest state found from 18 collinear starts. The list's distances and energies, per Co, are from rougher runs with fewer k-points, on the structure relaxed from parallel spins. With the two compared states relaxed and with the full k-points, this state lies 33 meV per Co below parallel spins. The order that is lowest in the list ends 6.3 meV per Co above this one. The list leaves out further states, from +1.0 up.", "This order ends lower than in the list, after a relaxation that strains the crystal by up to 1.2% and shifts atoms by up to 0.24 Å."]}}